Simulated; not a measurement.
{"formula": "MgCrTi(PO4)3", "space_group": "R3c", "property": "band gap", "method": {"name": "HSE06, without phonons or spin–orbit coupling", "program": "dft", "known_error": "In our tests on 44 magnetic insulators of 3d metals, HSE06 missed the measured gap, mostly an edge of absorption, by 0.7 eV on average, and was usually too wide."}, "notes": ["The least direct gap is taken within one spin.", "Excitations within a partly filled d shell can absorb light far below this gap.", "Coordinates of k are in the reciprocal axes of the conventional cell.", "The remaining notes are on the crystal's structure and ground state.", "r²SCAN+U can choose the wrong magnetic order, or give one to a crystal that really has none."], "caution": "The crystal's structure or ground state is in some doubt; see the notes after the results.", "structure": {"cell": {"a": 8.514, "c": 20.47}, "sites": [["Mg", "6a", 0, 0, 0.0003], ["Cr", "6a", 0, 0, 0.1398], ["Ti", "6a", 0, 0, 0.3549], ["P", "18b", 0.0002, 0.294, 0.2477], ["O", "18b", 0.0056, 0.1928, 0.3095], ["O", "18b", 0.0202, 0.1832, 0.924], ["O", "18b", 0.142, 0.4681, 0.8538], ["O", "18b", 0.1667, 0.4849, 0.2411]], "relaxed_in": "r²SCAN+U (U = 1 eV on Cr and 1.4 eV on Ti)", "starting_structure": "a calculated one from the Materials Project"}, "values": {"band_gap_eV": 3.81, "gap_type": "between opposite spins", "valence_top_at": "zone-boundary point k = (0, 0.5, 1)", "conduction_bottom_at": "Γ", "least_direct_gap_eV": 3.85, "least_direct_gap_at": "zone-boundary point k = (0, 0.5, 1)", "sizes_of_the_largest_moments_within_atomic_spheres_μB": {"Cr": 2.41}}, "ground_state": {"method": "r²SCAN+U", "program": "dft", "energy_above_hull_meV_per_atom": 4, "band_gap_eV": 2.48, "magnetic_order": "ferromagnetic", "kind_of_order_is_decided_in_this_method": false}, "notes_on_the_results": {"notes": ["The valence top is in the majority spin, and the conduction bottom in the other.", "The remaining notes are on the crystal's structure and ground state.", "The magnetic order is undecided, since the lowest states are too close to rank with confidence."]}, "run_times": {"this_property": ["HSE06 single point with band energies (36 atoms, 16 k-points, bands at 2 k-points, spin-polarised): 1.9 min on 16 vCPUs (AMD EPYC)."]}}